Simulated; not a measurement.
{"formula": "ScN", "space_group": "Fm-3m", "property": "point defect", "of": {"defect": "Fe on Sc's site"}, "method": {"name": "r²SCAN supercell at one k-point, searched from several starting structures in PBEsol, corrected for its size, and set against HSE06's band edges, with the energies of the states that are stable or nearly so from a larger supercell of 128 atoms", "program": "VASP 6.6.1, with our DFT code for the band edges and the permittivity, and pydefect 0.10.1 for the correction", "known_error": "Twenty-nine levels of Ti to Cu, nearly all in tetrahedral semiconductors, were 0.2 eV from measured ones on average, but both in gaps of over 3.5 eV were 0.8 too high; formation energies were 0.5 eV off for Schottky and Frenkel pairs, nearly all in halides, and a like calculation of neutral oxygen vacancies was 0.8 eV off; those tests had no larger supercell."}, "notes": ["N₂ is taken as no richer than at 1000 K and 1 bar, and all else is at 0 K."], "caution": "Some of these results are doubtful; see the notes after them.", "values": {"host_band_gap_eV": 0.92, "stable_charges": [2, 1, 0], "transition_levels": [{"charges": "+2/+1", "above_valence_band_eV": 0.05, "below_conduction_band_eV": 0.87}, {"charges": "+1/0", "above_valence_band_eV": 0.12, "below_conduction_band_eV": 0.8}], "formation_energy_with_fermi_level_at_valence_band_top_eV": {"+2": 1.39, "+1": 1.45, "0": 1.57, "-1": 2.62}, "formation_energy_with_fermi_level_in_mid_gap_eV": 1.57, "growth_for_these_energies": {"favours_the_defect": "most", "chemical_potentials_from_elements_at_0_K_eV": {"Fe": 0.0, "Sc": -3.33}, "in_equilibrium_with": ["elemental Fe", "N₂ gas at 1000 K and 1 bar"]}, "unpaired_electrons": {"+2": 3, "+1": 4, "0": 5}}, "structure": {"cell": {"a": 4.498}, "sites": [["Sc", "4a", 0, 0, 0], ["N", "4b", 0.5, 0.5, 0.5]], "relaxed_in": "r²SCAN", "starting_structure": "a measured one from the Crystallography Open Database"}, "ground_state": {"method": "r²SCAN", "program": "our DFT code", "energy_above_hull_meV_per_atom": 0, "magnetic_order": "none"}, "notes_on_the_results": {"notes": ["Charges from +3 to −3 were calculated, in a supercell of 54 atoms whose images lie 9.5 Å apart. There, at one mean-value k-point, away from Γ, VASP relaxed 32 defect structures with PBEsol, and then, with r²SCAN, the best at each charge that the defect held. A relaxation stops, often at its first step in the second functional, once it is predicted to gain under 4 meV more in the first or 8 meV in the second, and that gain is counted. One that runs out of steps may have up to 50 meV left. The size correction (after Kumagai and Oba) uses a static permittivity of 50.", "Aligned by the mean electrostatic potential, HSE06's valence-band top lies 0.38 eV below r²SCAN's, and its conduction-band bottom 0.22 eV above r²SCAN's, whose gap is 0.32 eV with the supercell's settings. Unless it is said below, a deep level stays put while those edges move, so its depth changes by that edge's shift.", "With r²SCAN, VASP also relaxed the states that are stable or nearly so in a larger supercell, of 128 atoms whose images lie 12.7 Å apart, and corrected them likewise. That changed their energies by −0.12 eV at +2, +0.03 eV at +1, −0.02 eV at 0 and −0.12 eV at −1. The results include those changes, while the structures and any other state's energy are the first cell's. Counting from the valence-band top, the first cell alone gave (+1/0) at 0.17 eV.", "No negative state was found to be stable in the gap (though the crossing (0/−1) lies only 0.13 eV inside the conduction band).", "At a charge of 0, with five unpaired electrons and 80% of the atoms' spin on one Fe, it has 6 N at 2.24 Å, where Sc had 6 N at 2.25 Å. At a charge of +1, with four unpaired electrons and 86% of the atoms' spin on one Fe, it has 6 N at 2.04 to 2.29 Å, where Sc had 6 N at 2.25 Å. At a charge of +2, with three unpaired electrons and 91% of the atoms' spin on one Fe, it has 6 N at 2.04 to 2.21 Å, where Sc had 6 N at 2.25 Å.", "Where Fe has a partly filled d or f shell, its levels are less sure, since r²SCAN misplaces such a shell. That near the valence-band top, and at so high a charge, (+2/+1) may not lie in the gap at all, given the error of the correction for the cell's size.", "With the Fermi level at the valence-band top, the formation energy is 3.90 eV at a charge of +3 and 4.57 eV at −2. By these runs those charges are never stable, and in a larger cell the defect may not keep them.", "The level (+2/+1) lies inside r²SCAN's own valence band, and would leave the gap if it moved with that edge to HSE06's. The level (+1/0) lies inside r²SCAN's own valence band, and would leave the gap if it moved with that edge to HSE06's. The charge +1 is stable by only 0.03 eV, which is within this method's error, so it may not be stable at all. Only the nearest neighbours are listed, so longer bonds may be left out.", "The remaining notes are on the crystal's structure and ground state.", "In r²SCAN, a gap as narrow as this crystal's is often half the real one, or less."]}, "run_times": {"this_property": ["Our DFT code, r²SCAN single point (2 atoms, 7×7×7 k-mesh): 4 s on 4 vCPUs (AMD EPYC).", "Our DFT code, HSE06 single point with band energies (2 atoms, 9×9×9 k-mesh, bands at 1 k-point): 7 s on 16 vCPUs (AMD EPYC).", "Our DFT code, r²SCAN single point with band energies (2 atoms, 9×9×9 k-mesh, bands at 4 k-points): 3 s on 4 vCPUs (AMD EPYC).", "Our DFT code, r²SCAN DFPT Γ-point phonons, permittivity and Born charges with their ground state (2 atoms, 10×10×10 k-mesh, 14×14×14 k-mesh for the density and further k-points of its own for the field's response): 13 s on 4 vCPUs (AMD EPYC).", "pydefect, finite-size charge corrections, 40 runs: 2 to 4 s each on 4 vCPUs, summing to 92 s.", "Its runs, timed or not, include those on the perfect crystal, and any on an element, but not those behind its hull of competing phases."]}}